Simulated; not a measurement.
{"material": "amorphous C₈₂H₁₈ at 2.378 g/cm³", "nominal_atomic_percent": {"C": 82.0, "H": 18.0}, "how_its_cells_were_made": "Learned potentials (NEPs) cooled 6 melts of about 111 atoms (starting temperature 4000 K) at 35 to 560 K/ps, at the stated density. Of several coolings of each, the amorphous one of lowest energy was annealed by the learned potential PET-MAD. The amorphous ones were 5 from NEP89. VASP, in r²SCAN+rVV10 without spin, then relaxed each glass's atoms at 0 K. Springs hindered gas molecules from forming while it was hot. The density is an input. So fast a quench leaves far more dangling bonds than a real film has, and the composition may really crystallise or unmix.", "remarks": ["Some of these results are doubtful; see the notes after them."], "cell": "Number 3 of 5. One cell's values scatter about the glass's.", "atoms_in_the_cell": {"C": 91, "H": 20}, "structure": {"method": "A learned potential's quench, last relaxed in r²SCAN+rVV10 by our DFT code.", "cubic_cell_side_angstrom": 9.195, "positions_angstrom": {"C": [[0.49, 2.41, 2.52], [2.62, 2.74, 8.0], [8.05, 8.31, 2.35], [4.35, 4.44, 4.15], [2.69, 3.87, 7.07], [4.99, 3.96, 1.56], [5.25, 1.51, 6.36], [3.77, 3.18, 8.82], [2.19, 7.18, 8.86], [4.9, 7.93, 3.4], [2.07, 6.02, 6.24], [2.61, 0.23, 8.05], [8.57, 7.2, 8.16], [2.34, 8.04, 7.76], [2.26, 5.14, 7.33], [3.87, 6.94, 3.9], [2.81, 0.69, 1.24], [1.98, 8.71, 3.1], [1.89, 7.54, 0.97], [2.15, 8.74, 1.69], [3.75, 3.69, 0.9], [6.47, 0.52, 4.35], [8.53, 8.16, 9.15], [0.44, 2.08, 5.98], [4.75, 2.73, 6.78], [8.75, 5.83, 8.37], [4.26, 1.74, 2.82], [1.45, 6.4, 3.88], [8.78, 7.71, 1.3], [2.9, 1.89, 2.21], [5.54, 0.44, 7.41], [2.2, 7.44, 6.48], [8.03, 3.91, 6.64], [7.46, 3.18, 1.81], [8.61, 2.73, 3.77], [9.11, 2.98, 7.03], [3.57, 3.17, 4.65], [1.2, 3.45, 1.65], [6.66, 1.21, 3.0], [5.1, 7.35, 7.95], [6.94, 0.45, 0.78], [7.75, 6.22, 3.71], [0.26, 4.25, 0.86], [6.19, 3.43, 0.98], [5.62, 0.84, 0.85], [6.67, 5.8, 7.23], [1.28, 4.14, 4.56], [5.76, 6.18, 8.19], [3.49, 0.52, 9.17], [4.82, 0.66, 8.89], [1.99, 5.69, 8.71], [1.62, 5.52, 5.01], [6.17, 3.11, 8.83], [3.67, 3.36, 6.12], [8.62, 1.79, 1.62], [8.23, 4.52, 1.75], [0.62, 5.53, 0.21], [9.01, 4.14, 4.19], [2.2, 8.21, 5.34], [5.04, 4.74, 2.81], [4.98, 3.11, 8.14], [1.75, 1.93, 3.27], [7.91, 0.33, 6.56], [6.59, 6.36, 5.95], [4.41, 2.01, 4.18], [5.32, 1.3, 4.98], [3.86, 5.55, 3.29], [7.43, 7.55, 3.43], [7.43, 5.71, 4.99], [1.75, 0.62, 3.87], [5.36, 8.18, 6.86], [7.05, 0.33, 7.58], [7.87, 5.05, 7.6], [0.69, 6.68, 1.42], [7.57, 9.18, 8.87], [1.52, 1.32, 6.23], [2.54, 3.23, 1.58], [0.71, 6.06, 2.78], [7.2, 2.67, 3.19], [2.36, 7.56, 3.97], [6.21, 8.17, 4.25], [5.36, 1.23, 2.18], [7.84, 0.61, 5.1], [1.88, 0.34, 5.25], [8.15, 4.6, 5.32], [8.71, 5.2, 3.05], [6.01, 7.61, 5.7], [2.26, 1.44, 7.48], [7.67, 0.58, 2.05], [2.12, 3.15, 4.19], [8.74, 1.79, 4.87]], "H": [[8.99, 1.62, 0.61], [6.53, 3.27, 3.8], [8.92, 0.09, 6.86], [4.07, 6.77, 4.96], [2.75, 5.25, 0.17], [8.18, 7.49, 7.21], [8.4, 8.95, 4.66], [9.1, 3.59, 0.06], [4.38, 8.88, 3.39], [4.56, 7.76, 8.79], [5.17, 7.71, 2.37], [8.75, 2.32, 7.83], [4.98, 4.81, 4.95], [7.08, 3.36, 6.57], [2.98, 5.3, 2.7], [7.59, 5.23, 1.22], [5.71, 5.71, 9.16], [7.05, 2.7, 8.38], [6.01, 5.19, 2.98], [0.72, 3.55, 7.47]]}}, "density": {"method": "It's an input.", "g_per_cm3": 2.38}, "pressure": {"method": "The static pressure at that density, in r²SCAN+rVV10 by our DFT code.", "known_error": "It was within 1.5 GPa of VASP's in 19 films. It depends on the quench, and isn't a prediction of a deposited film's stress.", "gpa": 6.3}, "thermal_conductivity": {"method": "Calculated by the harmonic theory of Allen and Feldman, in r²SCAN+rVV10 without spin, by our plane-wave PAW DFT code. That relaxed the cell's atoms again at its volume, to 0.003 eV/Å, and found its force constants by perturbation theory, at 500 eV and the k-point (¼, ¼, ¼). They were interpolated to 4×4×4 wavevectors. The long-ranged forces of the Born charges are left out in this cell, where the filled and empty levels at that k-point, which may be a defect's, lie within 0.5 eV, and the levels there are smeared by 0.05 eV. A mode's diffusivity sums its couplings to the others by the heat flux, and we gave that sum's delta function a Gaussian's standard deviation of 2.9 meV, which is four spacings of the lower half of the modes. The modes have Bose–Einstein statistics, and the structure is frozen at every temperature. Anharmonicity, the long free paths of sound waves, any electrons' heat and a film's interfaces are left out.", "known_error": "It failed its check, and can read far too low. For 17 films of silicon nitride, silicon and carbon at room temperature, it gave a median 0.7 of the measured value, and 0.4 to 1.0 for eight in ten. It told them apart no better than one constant does. Hydrogenated silicon came out at a third of the measured value, and a bulk diamond-like carbon at under a tenth. Three carbon films read 0.8 to 1.5 at room temperature, and 0.4 to 0.9 at 100 K.", "cautions": ["Some of these results are doubtful; see the notes after them."], "at_300_k_w_per_m_k": 1.69, "along_x_y_and_z_at_300_k_w_per_m_k": [1.26, 1.78, 2.03], "by_temperature_w_per_m_k": {"100 K": 0.398, "150 K": 0.745, "200 K": 1.1, "250 K": 1.42, "300 K": 1.69, "400 K": 2.12, "500 K": 2.4, "600 K": 2.6}, "notes_on_the_results": {"cautions": ["In this cell, halving or doubling the Gaussian changes the value at 100 K by 23%."]}}, "notes_on_the_results": {"remarks": ["1 of the 6 melts ended with crystallites or stacked layers, and is left out."]}, "run_times": ["r²SCAN+rVV10 relaxation, perturbation theory and Allen–Feldman sums in our DFT code (111 atoms): 347 s on 16 vCPUs (AMD EPYC)."]}